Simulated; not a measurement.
{"material": "Ir(111) on HfO₂(001) (baddeleyite structure)", "family": "metal films on oxides and halides", "design": {"metal": "Ir(111)", "substrate": "HfO2(001)"}, "interface": "Ir(111) on HfO₂(001) (baddeleyite structure)", "metal_structure": "fcc", "model": "A clean film on a clean face, at 0 K. It is strained to a common cell with at least six of its atoms to a layer, and never to a smaller one or a multiple of that, even where the two lattices match, so it usually meets the face at many different sites. The work of adhesion is the work to part them, or twice the metal's surface energy if that is less. The contact angle follows from it by the Young–Dupré equation.", "method": "r²SCAN+rVV10 with PAW at 450 eV, in the DFT code. The learned potential PET-MAD searched for the face's reconstruction and the film's placing, and DFT relaxed the lowest that it found, with the ceramic's lower half held and the film's outer layers rigid. There is no dipole correction. Each material's crystal and surface energy, and an insulator's band edges, were calculated once beforehand, and aren't among this design's timed runs.", "check_against_measurements": {"summary": "The work of adhesion was compared with published wetting, mostly read at second hand (Harding 1970, Ogino 1973, Li 1992, Gladkikh 2015, and others). Nearly all is of liquid drops, whose works were divided by 0.78, the median ratio of the liquids' measured tensions to the calculated surface energies. On 46 pairs, changes were 0.73 J/m² off, against 0.84 for predicting none, but changes of substrate alone were no better than predicting none, and Fe, Co and Ni on silica came out about 1 J/m² too low. So the least change is supported only for a change of metal. A single contact angle, fitted to all pairs, does better, at 0.60. Pairs that reacted in the laboratory were left out, though some are allowed here, such as Ti on MgO. The angle was not scored, and the height and the barrier are unchecked. Three pairs that were found later, on Y₂O₃ and BaTiO₃, were missed by 0.4 to 0.6 J/m², and leave those figures nearly as they are. Only 16 of the listed crystals were compared, so the rest are unchecked, as are films of Sb, Bi and compounds.", "properties": {"work of adhesion": {"bar": "missed, with an error in a change of 0.73 J/m² where at most 0.45 was allowed, and 73% of signs right where 80% were needed", "least_change_taken_as_resolved": "0.8 J/m²"}}, "failed": {"a work of adhesion's change between two substrates": "an error in a change of 0.68 J/m², against a bar of 0.45 and 0.60 for predicting no change"}}, "work_of_adhesion_J_per_m2": 1.48, "work_to_part_J_per_m2": 1.48, "work_to_part_before_sides_relax_J_per_m2": 1.99, "work_to_part_by_PET_MAD_J_per_m2": 0.96, "given_back_as_sides_relax_J_per_m2": {"film": 0.1, "ceramic": 0.4}, "contact_angle_degrees": 119, "metal_surface_energy_J_per_m2": 2.91, "ceramic_surface_energy_mean_of_both_faces_J_per_m2": 2.01, "first_layer_above_highest_ceramic_atom_angstrom": 1.96, "first_layer_to_nearest_ceramic_atom": {"Ir–O": {"least_angstrom": 2.02, "mean_angstrom": 2.59, "film_atoms": 17, "film_atoms_near_the_least": 8, "near_means_within_angstrom": 0.35}, "Ir–Hf": {"least_angstrom": 2.87, "mean_angstrom": 3.18, "film_atoms": 17, "film_atoms_near_the_least": 11, "near_means_within_angstrom": 0.35}}, "in_the_top_angstrom_of_a_cell_of_the_bare_face": "2 O and 1 Hf", "area_angstrom2": 105.6, "film_principal_strains": [0.0145, -0.0383], "angle_as_laid_between_film_shortest_in_plane_bond_and_face_shortest_repeat_degrees": 6.5, "k_mesh": [4, 2, 1], "electron_barrier_with_HSE06_edges_eV": 2.3, "ceramic_HSE06_gap_on_its_mesh_eV": 5.71, "barrier_range_over_the_middle_atoms_eV": 0.53, "barrier_definition": "The bulk's HSE06 conduction edge, lined up on the electrostatic potential at the slab's middle atoms, less the slab's r²SCAN+rVV10 Fermi level. The range is the span of those atoms' line-ups. That span is between single sites of a thin, relaxed slab, and isn't the mean's error. In 173 test designs the innermost atoms alone moved the mean by at most about 0.25 eV.", "bulk_HSE06_and_r2SCAN_edges_seconds_on_16_CPUs": 60, "crystals": ["HfO₂ is indexed in P21/c, with a = 5.092 Å, b = 5.184 Å, c = 5.259 Å, β = 99.3°, as DFT relaxed it."], "structure_relaxed_by_PET_MAD": {"cell_angstrom": [[5.092, 5.184, 0.0], [-10.185, 10.368, 0.0], [0.0, 0.0, 29.531]], "elements": ["O", "O", "O", "O", "O", "O", "O", "O", "Hf", "Hf", "Hf", "Hf", "Hf", "Hf", "Hf", "Hf", "O", "O", "O", "O", "O", "O", "O", "O", "O", "O", "O", "O", "O", "O", "O", "O", "Hf", "Hf", "Hf", "Hf", "Hf", "Hf", "Hf", "Hf", "O", "O", "O", "O", "O", "O", "O", "O", "O", "O", "O", "O", "O", "O", "O", "O", "Hf", "Hf", "Hf", "Hf", "Hf", "Hf", "Hf", "Hf", "O", "O", "O", "O", "O", "O", "O", "O", "O", "O", "O", "O", "O", "O", "O", "O", "Hf", "Hf", "Hf", "Hf", "Hf", "Hf", "Hf", "Hf", "O", "O", "O", "O", "O", "O", "O", "O", "Ir", "Ir", "Ir", "Ir", "Ir", "Ir", "Ir", "Ir", "Ir", "Ir", "Ir", "Ir", "Ir", "Ir", "Ir", "Ir", "Ir", "Ir", "Ir", "Ir", "Ir", "Ir", "Ir", "Ir", "Ir", "Ir", "Ir", "Ir", "Ir", "Ir", "Ir", "Ir", "Ir", "Ir", "Ir", "Ir", "Ir", "Ir", "Ir", "Ir", "Ir", "Ir", "Ir", "Ir", "Ir", "Ir", "Ir", "Ir", "Ir", "Ir", "Ir", "Ir", "Ir", "Ir", "Ir", "Ir", "Ir", "Ir", "Ir", "Ir", "Ir", "Ir", "Ir", "Ir", "Ir", "Ir", "Ir", "Ir"], "positions_angstrom": [[-3.605, 6.698, 5.5], [-3.605, 11.882, 5.5], [1.488, 1.514, 5.5], [1.488, 6.698, 5.5], [-1.298, 9.35, 5.854], [-6.39, 9.35, 5.854], [3.794, 4.166, 5.854], [-1.298, 4.166, 5.854], [-4.824, 5.422, 6.414], [-4.824, 10.606, 6.414], [-9.917, 10.606, 6.414], [0.268, 5.422, 6.414], [-2.47, 7.946, 6.657], [-7.562, 7.946, 6.657], [2.623, 2.762, 6.657], [-2.47, 2.762, 6.657], [-0.964, 6.73, 7.155], [-6.056, 6.73, 7.155], [-6.056, 11.913, 7.155], [-0.964, 1.546, 7.155], [-4.054, 9.055, 7.583], [-4.054, 14.238, 7.583], [1.038, 3.871, 7.583], [1.038, 9.055, 7.583], [-3.684, 6.386, 8.057], [-3.684, 11.57, 8.057], [-8.776, 11.57, 8.057], [1.408, 6.386, 8.057], [-1.736, 8.692, 8.587], [-6.828, 8.692, 8.587], [3.356, 3.508, 8.587], [-1.736, 3.508, 8.587], [-0.063, 7.555, 8.974], [-5.155, 7.555, 8.974], [-5.155, 12.739, 8.974], [-0.063, 2.372, 8.974], [-2.92, 10.131, 9.362], [-8.012, 10.131, 9.362], [2.172, 4.947, 9.362], [-2.92, 4.947, 9.362], [-1.264, 6.111, 9.732], [-1.264, 11.295, 9.732], [-6.357, 11.295, 9.732], [3.828, 6.111, 9.732], [-4.505, 9.028, 10.377], [-4.505, 14.212, 10.377], [0.587, 3.844, 10.377], [0.587, 9.028, 10.377], [-4.026, 6.507, 10.708], [-4.029, 11.684, 10.703], [1.042, 1.312, 10.717], [1.067, 6.512, 10.71], [-2.141, 9.41, 11.219], [-7.24, 9.394, 11.23], [2.927, 4.244, 11.254], [-2.138, 4.249, 11.238], [-0.513, 5.43, 11.621], [-0.505, 10.58, 11.599], [-5.586, 10.552, 11.597], [4.564, 5.411, 11.636], [-3.355, 8.004, 12.025], [-3.384, 13.193, 12.02], [1.698, 2.818, 12.006], [1.752, 8.014, 12.018], [-1.68, 6.842, 12.489], [-1.697, 11.995, 12.444], [-6.828, 11.963, 12.396], [3.406, 6.84, 12.512], [-4.877, 9.109, 12.928], [-4.884, 14.343, 12.945], [0.231, 3.979, 12.936], [0.251, 9.148, 12.89], [-4.367, 6.545, 13.465], [-4.467, 11.65, 13.423], [0.647, 1.335, 13.527], [0.714, 6.582, 13.44], [-2.476, 8.88, 13.841], [-7.659, 8.748, 13.883], [2.539, 3.524, 13.867], [-2.481, 3.65, 13.903], [-0.815, 7.831, 14.264], [-6.026, 7.623, 14.255], [-6.162, 12.604, 14.271], [-0.918, 2.469, 14.392], [-3.657, 10.225, 14.674], [-8.916, 10.08, 14.676], [1.462, 5.042, 14.557], [-3.465, 5.179, 14.702], [-1.863, 6.4, 15.213], [-1.999, 11.384, 15.194], [-7.176, 11.142, 15.168], [3.179, 6.005, 15.145], [0.032, 9.346, 15.37], [-5.112, 9.019, 15.403], [-5.135, 13.864, 15.422], [-0.076, 4.118, 15.404], [-7.299, 15.61, 17.173], [-3.4, 18.323, 17.473], [-4.59, 15.923, 17.419], [-8.818, 17.69, 17.446], [-4.944, 20.383, 17.361], [-6.123, 17.99, 17.497], [-10.327, 19.805, 17.401], [-11.577, 17.342, 17.195], [-7.638, 20.1, 17.473], [-11.844, 21.97, 17.281], [-12.997, 19.526, 17.471], [-9.128, 22.243, 17.422], [-13.274, 24.144, 17.486], [-14.486, 21.664, 17.413], [-10.579, 24.423, 17.407], [-15.938, 23.854, 17.368], [-12.114, 26.566, 17.296], [-6.037, 16.484, 19.672], [-7.19, 14.086, 19.537], [-3.319, 16.783, 19.63], [-7.552, 18.597, 19.671], [-8.752, 16.15, 19.577], [-4.823, 18.916, 19.656], [-9.047, 20.737, 19.634], [-10.277, 18.278, 19.564], [-6.325, 21.052, 19.618], [-10.56, 22.873, 19.573], [-11.714, 20.444, 19.604], [-7.837, 23.168, 19.64], [-11.994, 25.038, 19.586], [-13.222, 22.566, 19.64], [-14.422, 20.138, 19.643], [-14.709, 24.724, 19.658], [-15.933, 22.293, 19.579], [-4.759, 17.379, 21.817], [-5.958, 14.94, 21.817], [-7.156, 12.5, 21.817], [-6.257, 19.514, 21.817], [-7.455, 17.074, 21.817], [-8.653, 14.635, 21.817], [-7.755, 21.648, 21.817], [-8.953, 19.209, 21.817], [-10.151, 16.769, 21.817], [-9.252, 23.783, 21.817], [-10.451, 21.343, 21.817], [-11.649, 18.904, 21.817], [-10.75, 25.917, 21.817], [-11.948, 23.478, 21.817], [-13.147, 21.038, 21.817], [-13.446, 25.612, 21.817], [-14.644, 23.173, 21.817], [-7.355, 15.549, 24.031], [-3.461, 18.294, 24.031], [-4.66, 15.854, 24.031], [-8.853, 17.684, 24.031], [-4.959, 20.428, 24.031], [-6.157, 17.989, 24.031], [-10.351, 19.818, 24.031], [-11.549, 17.379, 24.031], [-7.655, 20.123, 24.031], [-11.849, 21.953, 24.031], [-13.047, 19.514, 24.031], [-9.153, 22.258, 24.031], [-13.346, 24.088, 24.031], [-14.544, 21.648, 24.031], [-10.65, 24.392, 24.031], [-16.042, 23.783, 24.031], [-12.148, 26.527, 24.031]]}, "structure_relaxed_by_DFT": {"cell_angstrom": [[5.092, 5.184, 0.0], [-10.185, 10.368, 0.0], [0.0, 0.0, 29.531]], "elements": ["O", "O", "O", "O", "O", "O", "O", "O", "Hf", "Hf", "Hf", "Hf", "Hf", "Hf", "Hf", "Hf", "O", "O", "O", "O", "O", "O", "O", "O", "O", "O", "O", "O", "O", "O", "O", "O", "Hf", "Hf", "Hf", "Hf", "Hf", "Hf", "Hf", "Hf", "O", "O", "O", "O", "O", "O", "O", "O", "O", "O", "O", "O", "O", "O", "O", "O", "Hf", "Hf", "Hf", "Hf", "Hf", "Hf", "Hf", "Hf", "O", "O", "O", "O", "O", "O", "O", "O", "O", "O", "O", "O", "O", "O", "O", "O", "Hf", "Hf", "Hf", "Hf", "Hf", "Hf", "Hf", "Hf", "O", "O", "O", "O", "O", "O", "O", "O", "Ir", "Ir", "Ir", "Ir", "Ir", "Ir", "Ir", "Ir", "Ir", "Ir", "Ir", "Ir", "Ir", "Ir", "Ir", "Ir", "Ir", "Ir", "Ir", "Ir", "Ir", "Ir", "Ir", "Ir", "Ir", "Ir", "Ir", "Ir", "Ir", "Ir", "Ir", "Ir", "Ir", "Ir", "Ir", "Ir", "Ir", "Ir", "Ir", "Ir", "Ir", "Ir", "Ir", "Ir", "Ir", "Ir", "Ir", "Ir", "Ir", "Ir", "Ir", "Ir", "Ir", "Ir", "Ir", "Ir", "Ir", "Ir", "Ir", "Ir", "Ir", "Ir", "Ir", "Ir", "Ir", "Ir", "Ir", "Ir"], "positions_angstrom": [[-3.605, 6.698, 5.5], [-3.605, 11.882, 5.5], [1.488, 1.514, 5.5], [1.488, 6.698, 5.5], [-1.298, 9.35, 5.854], [-6.39, 9.35, 5.854], [3.794, 4.166, 5.854], [-1.298, 4.166, 5.854], [-4.824, 5.422, 6.414], [-4.824, 10.606, 6.414], [-9.917, 10.606, 6.414], [0.268, 5.422, 6.414], [-2.47, 7.946, 6.657], [-7.562, 7.946, 6.657], [2.623, 2.762, 6.657], [-2.47, 2.762, 6.657], [-0.964, 6.73, 7.155], [-6.056, 6.73, 7.155], [-6.056, 11.913, 7.155], [-0.964, 1.546, 7.155], [-4.054, 9.055, 7.583], [-4.054, 14.238, 7.583], [1.038, 3.871, 7.583], [1.038, 9.055, 7.583], [-3.684, 6.386, 8.057], [-3.684, 11.57, 8.057], [-8.776, 11.57, 8.057], [1.408, 6.386, 8.057], [-1.736, 8.692, 8.587], [-6.828, 8.692, 8.587], [3.356, 3.508, 8.587], [-1.736, 3.508, 8.587], [-0.063, 7.555, 8.974], [-5.155, 7.555, 8.974], [-5.155, 12.739, 8.974], [-0.063, 2.372, 8.974], [-2.92, 10.131, 9.362], [-8.012, 10.131, 9.362], [2.172, 4.947, 9.362], [-2.92, 4.947, 9.362], [-1.264, 6.111, 9.732], [-1.264, 11.295, 9.732], [-6.357, 11.295, 9.732], [3.828, 6.111, 9.732], [-4.505, 9.028, 10.377], [-4.505, 14.212, 10.377], [0.587, 3.844, 10.377], [0.587, 9.028, 10.377], [-4.026, 6.511, 10.689], [-4.032, 11.686, 10.687], [1.039, 1.314, 10.698], [1.069, 6.517, 10.689], [-2.143, 9.423, 11.211], [-7.243, 9.402, 11.222], [2.922, 4.252, 11.251], [-2.136, 4.263, 11.231], [-0.508, 5.443, 11.626], [-0.501, 10.59, 11.605], [-5.583, 10.556, 11.604], [4.56, 5.423, 11.647], [-3.35, 8.01, 12.031], [-3.388, 13.198, 12.028], [1.696, 2.812, 12.01], [1.762, 8.022, 12.025], [-1.675, 6.856, 12.458], [-1.694, 12.011, 12.412], [-6.831, 11.962, 12.373], [3.4, 6.846, 12.494], [-4.877, 9.116, 12.904], [-4.892, 14.355, 12.92], [0.237, 4.0, 12.915], [0.25, 9.156, 12.86], [-4.365, 6.554, 13.442], [-4.47, 11.655, 13.405], [0.641, 1.352, 13.496], [0.72, 6.601, 13.411], [-2.482, 8.883, 13.823], [-7.682, 8.736, 13.872], [2.522, 3.492, 13.859], [-2.481, 3.658, 13.898], [-0.802, 7.871, 14.251], [-6.031, 7.631, 14.24], [-6.179, 12.575, 14.267], [-0.916, 2.492, 14.422], [-3.654, 10.233, 14.678], [-8.946, 10.084, 14.655], [1.486, 5.053, 14.509], [-3.423, 5.217, 14.709], [-1.804, 6.418, 15.164], [-1.984, 11.38, 15.145], [-7.202, 11.114, 15.138], [3.214, 5.959, 15.073], [0.019, 9.4, 15.31], [-5.193, 9.082, 15.331], [-5.208, 13.895, 15.35], [-0.066, 4.175, 15.348], [-7.304, 15.609, 17.14], [-3.429, 18.31, 17.367], [-4.609, 15.921, 17.344], [-8.825, 17.688, 17.343], [-4.967, 20.389, 17.3], [-6.153, 17.994, 17.38], [-10.338, 19.81, 17.325], [-11.59, 17.343, 17.2], [-7.663, 20.095, 17.376], [-11.865, 21.961, 17.234], [-13.028, 19.518, 17.362], [-9.147, 22.242, 17.316], [-13.301, 24.129, 17.376], [-14.512, 21.666, 17.324], [-10.597, 24.418, 17.318], [-15.963, 23.84, 17.285], [-12.127, 26.564, 17.253], [-6.056, 16.466, 19.565], [-7.226, 14.064, 19.441], [-3.334, 16.784, 19.536], [-7.565, 18.585, 19.565], [-8.763, 16.152, 19.482], [-4.841, 18.904, 19.554], [-9.061, 20.734, 19.534], [-10.274, 18.271, 19.471], [-6.346, 21.032, 19.523], [-10.566, 22.862, 19.478], [-11.735, 20.431, 19.505], [-7.852, 23.161, 19.526], [-12.02, 25.021, 19.493], [-13.234, 22.566, 19.533], [-14.43, 20.134, 19.539], [-14.722, 24.717, 19.55], [-15.943, 22.278, 19.484], [-4.778, 17.366, 21.725], [-5.976, 14.927, 21.725], [-7.174, 12.487, 21.725], [-6.275, 19.501, 21.725], [-7.474, 17.061, 21.725], [-8.672, 14.622, 21.725], [-7.773, 21.635, 21.725], [-8.971, 19.196, 21.725], [-10.17, 16.756, 21.725], [-9.271, 23.77, 21.725], [-10.469, 21.33, 21.725], [-11.667, 18.891, 21.725], [-10.769, 25.904, 21.725], [-11.967, 23.465, 21.725], [-13.165, 21.025, 21.725], [-13.464, 25.599, 21.725], [-14.663, 23.16, 21.725], [-7.374, 15.536, 23.939], [-3.48, 18.281, 23.939], [-4.678, 15.842, 23.939], [-8.872, 17.671, 23.939], [-4.977, 20.416, 23.939], [-6.176, 17.976, 23.939], [-10.369, 19.806, 23.939], [-11.567, 17.366, 23.939], [-7.673, 20.11, 23.939], [-11.867, 21.94, 23.939], [-13.065, 19.501, 23.939], [-9.171, 22.245, 23.939], [-13.365, 24.075, 23.939], [-14.563, 21.635, 23.939], [-10.669, 24.38, 23.939], [-16.061, 23.77, 23.939], [-12.166, 26.514, 23.939]]}, "run_times": ["search of a film's placings with PET-MAD (164 atoms): 166 s on 16 vCPUs (Intel Xeon).", "r²SCAN+rVV10 relaxation of a slab, 5 runs (68 to 164 atoms): 62 to 1,679 s each on 16 vCPUs (AMD EPYC).", "r²SCAN+rVV10 levels of a slab (164 atoms): 222 s on 16 vCPUs (AMD EPYC)."]}